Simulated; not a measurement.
{"formula": "V2RuGe", "space_group": "P2_1/m", "property": "orbital make-up of the electronic states", "method": {"name": "r²SCAN, with Löwdin's projections of the states", "program": "our DFT code", "known_error": "In our tests on 61 crystals, our DFT code and VASP agreed within 0.05 eV on a centre and 1 point on a share nine times in ten, but another choice of orbitals often changes a share by 10 to 60% of itself, and typically moves a centre by 0.1 eV, or by 0.3 for an early metal's d and 0.7 for a metal's p."}, "notes": ["Our DFT code projects the states on free atoms' orbitals, made orthogonal by Löwdin's method, and our own script averages over energy, so counts and shares are approximate.", "A shell's centre is the mean energy of the middle 80% of its filled states, over all its element's atoms, and its marks are the means around their 10% and 90% points. Its count includes its share of the bonds, so a formally empty shell has one too.", "Energies are from the Fermi level, and states are counted down to −12 eV, or −17 for V 3d, Ge 4s and Ge 4p. A shell may have gaps between its marks, so its centre is a mean and needn't be a level. Weight in a distant band can pull a mark far out, and the centre too.", "Densities of states are of both spins, and are converged to about 5%, except beside narrow peaks and in dips. Those at the Fermi level are averaged over about 0.1 eV, so beside a steep edge they take in its tail.", "The rest of the states lies in shells that aren't named, such as most elements' outer s, or in no orbital, as between the atoms. Most metals' empty p shells aren't projected on, so their neighbours' counts and shares take in part of that weight."], "values": {"filled_shells": {"V 3d": {"electrons_per_atom": 4.0, "centre_eV": -1.81, "lower_mark_eV": -4.3, "upper_mark_eV": -0.3}, "Ru 4d": {"electrons_per_atom": 7.4, "centre_eV": -3.02, "lower_mark_eV": -5.2, "upper_mark_eV": -0.9}, "Ge 4s": {"electrons_per_atom": 1.3, "centre_eV": -9.96, "lower_mark_eV": -11.1, "upper_mark_eV": -6.0}, "Ge 4p": {"electrons_per_atom": 3.0, "centre_eV": -4.23, "lower_mark_eV": -6.1, "upper_mark_eV": -1.5}}, "states_at_the_fermi_level_per_eV_per_atom": 0.67, "mean_states_per_eV_per_atom_in_ranges_from_the_fermi_level": {"−1.5 to 0 eV": 0.95, "−0.3 to 0 eV": 0.84, "0 to 0.3 eV": 0.55, "0 to 1.5 eV": 0.7}, "shares_at_the_fermi_level_percent": {"V 3d": 70, "Ru 4d": 21, "Ge 4p": 3, "the rest": 6}, "states_at_the_fermi_level_per_eV_per_atom_of_its_element": {"V 3d": 0.95, "Ru 4d": 0.56, "Ge 4s": 0.012, "Ge 4p": 0.074}}, "structure": {"cell": {"a": 4.968, "b": 4.253, "c": 5.074, "beta": 96.88}, "sites": [["V", "2e", 0.1181, 0.25, 0.4496], ["V", "2e", 0.1412, 0.25, 0.9446], ["Ru", "2e", 0.6311, 0.25, 0.1981], ["Ge", "2e", 0.6537, 0.25, 0.7049]], "relaxed_in": "r²SCAN", "starting_structure": "a calculated one from the Alexandria database"}, "ground_state": {"method": "r²SCAN", "program": "our DFT code", "energy_above_hull_meV_per_atom": 84, "magnetic_order": "none"}, "notes_on_the_results": {"notes": ["Within 1.5 eV of the Fermi level the density of states, per eV and atom and averaged over about 0.1 eV, is highest (1.26) at +1.35 eV. Within 1.5 eV of the Fermi level it is lowest (0.32) at +0.65 eV.", "The remaining notes are on the crystal's structure and ground state.", "Another structure of this formula, one built by analogy with a form of V₂FeGe, in space group Ama2, lies 70 meV per atom below the crystal."]}, "run_times": {"this_property": ["Our DFT code, r²SCAN single point with density of states (8 atoms, 392 k-points, 2,704-point k-mesh for the density of states): 51 s on 16 vCPUs (Intel Xeon)."]}}